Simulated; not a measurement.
{"formula": "NaMnPaSe4", "space_group": "Imma", "property": "band gap", "method": {"name": "HSE06, without phonons or spin–orbit coupling, but for the values that name the coupling", "program": "dft", "known_error": "In our tests on eight chalcogenides of divalent manganese, HSE06 missed the measured gap by 0.3 eV on average, and was about 1 eV too narrow in the one oxide."}, "notes": ["Whether the gap is direct is judged in the zone of the magnetic cell, which is twice as large as the crystal's primitive cell and folds its bands.", "That is with the moments along c, and is only an estimate, since a magnet's band edges may be other states in the two methods.", "The remaining notes are on the crystal's structure and ground state.", "Few compounds of Pa have been made, so a missing competing phase is likelier than usual.", "r²SCAN+rVV10 can choose the wrong magnetic order, or give one to a crystal that really has none."], "caution": "The crystal's structure or ground state is in some doubt; see the notes after the results.", "structure": {"cell": {"a": 8.16, "b": 8.861, "c": 10.106}, "sites": [["Na", "4e", 0, 0.25, 0.6801], ["Mn", "4c", 0.25, 0.25, 0.25], ["Pa", "4a", 0, 0, 0], ["Se", "8h", 0, 0.0539, 0.2646], ["Se", "8i", 0.2156, 0.25, 0.9796]], "relaxed_in": "r²SCAN+rVV10", "starting_structure": "a calculated one from the Alexandria database"}, "values": {"band_gap_eV": 2.01, "gap_type": "direct", "least_direct_gap_eV": 2.01, "band_gap_with_spin_orbit_eV": 1.78}, "ground_state": {"method": "r²SCAN+rVV10", "program": "dft", "energy_above_hull_meV_per_atom": 50, "band_gap_eV": 1.02, "band_gap_with_spin_orbit_eV": 0.78, "magnetic_order": "antiferromagnetic"}, "notes_on_the_results": {"notes": ["The gap with spin–orbit coupling is HSE06's, less the 0.23 eV that the coupling takes from the gap in r²SCAN+rVV10 on this structure.", "The remaining notes are on the crystal's structure and ground state.", "The ground state's band edges weren't searched for again with spin–orbit coupling, so its gap with that may be too wide."]}, "run_times": {"this_property": ["HSE06 single point with band energies (28 atoms, 12 k-points, bands at 7 k-points, spin-polarised): 7.8 min on 32 vCPUs (AMD EPYC)."]}}